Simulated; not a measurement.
{"material": "amorphous As₂₇Si₆Te₄₉S₁₈", "nominal_atomic_percent": {"As": 27.0, "S": 18.0, "Si": 6.0, "Te": 49.0}, "how_its_cells_were_made": "A learned potential (a NEP) cooled 6 melts of about 100 atoms (starting temperature 1200 K) at 0.7 K/ps, under 0.3 GPa, and another, PET-MAD, annealed them. VASP, in r²SCAN+rVV10 without spin, then relaxed each glass's atoms and volume at 0 K. The melts were cooled under a load, which was chosen to bring six trial glasses near their measured densities. So fast a quench leaves more disorder than a real glass has, and the composition may really crystallise or unmix.", "cell": "Number 3 of 6. One cell's values scatter about the glass's.", "atoms_in_the_cell": {"As": 26, "S": 18, "Si": 6, "Te": 48}, "structure": {"method": "A learned potential's quench, last relaxed in r²SCAN+rVV10 by our DFT code.", "cubic_cell_side_angstrom": 14.614, "positions_angstrom": {"As": [[1.18, 1.74, 8.04], [2.52, 0.56, 9.8], [8.11, 3.46, 1.36], [7.91, 8.78, 6.83], [2.89, 10.65, 14.38], [13.17, 3.31, 5.57], [8.1, 13.95, 9.87], [2.64, 2.8, 3.81], [9.2, 13.23, 12.74], [3.85, 9.1, 4.37], [9.42, 12.45, 1.71], [6.28, 0.36, 8.36], [7.47, 11.64, 13.68], [5.27, 5.87, 2.84], [13.01, 3.51, 13.5], [14.01, 10.39, 1.44], [10.69, 8.53, 12.81], [12.82, 5.4, 4.26], [9.61, 7.87, 8.43], [12.64, 14.59, 12.33], [0.16, 6.82, 7.14], [10.31, 0.11, 7.4], [0.56, 5.81, 4.92], [4.44, 13.6, 12.81], [8.32, 6.3, 9.86], [14.07, 10.38, 8.07]], "S": [[1.05, 9.44, 0.22], [0.98, 9.6, 11.34], [2.29, 6.58, 10.18], [1.08, 6.39, 13.17], [9.4, 12.73, 8.57], [5.47, 0.6, 11.52], [5.35, 2.74, 14.31], [9.81, 8.87, 0.16], [6.65, 3.63, 11.49], [8.24, 5.5, 0.3], [4.62, 6.12, 12.95], [10.34, 3.61, 1.91], [12.45, 10.02, 12.99], [13.34, 7.38, 10.72], [10.93, 4.39, 13.09], [10.65, 12.81, 14.43], [12.59, 10.77, 9.77], [2.96, 3.54, 11.88]], "Si": [[2.73, 5.64, 12.05], [4.91, 4.03, 12.65], [10.36, 5.14, 0.41], [13.45, 9.5, 11.21], [6.6, 1.89, 12.76], [0.75, 7.49, 11.35]], "Te": [[13.36, 4.69, 7.87], [13.4, 2.2, 11.15], [12.79, 14.41, 8.34], [0.28, 14.29, 4.26], [2.72, 12.74, 1.37], [6.92, 4.03, 3.75], [14.54, 12.95, 1.1], [7.03, 3.43, 7.64], [7.29, 14.52, 5.98], [5.15, 13.65, 4.31], [6.11, 5.9, 8.52], [9.1, 10.01, 11.19], [6.71, 10.69, 8.27], [5.72, 11.57, 11.72], [10.16, 5.96, 6.63], [4.62, 6.73, 5.24], [8.76, 6.79, 4.41], [10.33, 9.05, 3.73], [13.52, 4.9, 1.76], [11.57, 11.92, 3.07], [9.65, 10.57, 5.97], [8.92, 0.19, 2.92], [13.13, 12.33, 6.53], [0.3, 13.18, 12.61], [4.4, 1.16, 2.72], [11.78, 7.15, 1.01], [5.88, 13.34, 0.4], [6.87, 9.65, 2.02], [3.09, 4.66, 1.97], [4.65, 3.14, 6.17], [0.94, 13.13, 9.84], [4.44, 8.83, 1.07], [11.44, 0.17, 4.14], [4.17, 13.44, 8.63], [9.53, 1.55, 9.48], [1.18, 7.68, 3.22], [10.62, 2.61, 5.72], [7.26, 8.01, 11.57], [2.65, 3.94, 7.84], [8.87, 1.16, 13.49], [12.83, 8.52, 6.73], [0.43, 1.97, 2.61], [12.4, 1.22, 0.03], [6.15, 10.46, 4.62], [2.82, 9.91, 6.67], [2.19, 0.29, 6.14], [0.3, 10.24, 3.93], [4.51, 9.12, 8.74]]}}, "density": {"method": "The volume that VASP's r²SCAN+rVV10 gave after the learned potential's quench.", "known_error": "It was about 4% under the measured density in 32 chalcogenide glasses and films.", "g_per_cm3": 4.69}, "thermal_conductivity": {"method": "Calculated by the harmonic theory of Allen and Feldman, in r²SCAN+rVV10 without spin, by our plane-wave PAW DFT code. That relaxed the cell's atoms again at its volume, to 0.003 eV/Å, and found its force constants by perturbation theory, at 300 eV and Γ. They were interpolated to 4×4×4 wavevectors. The long-ranged forces of the Born charges are left out in this cell, where the filled and empty levels at that k-point, which may be a defect's, lie within 0.5 eV, and the levels there are smeared by 0.05 eV. A mode's diffusivity sums its couplings to the others by the heat flux, and we gave that sum's delta function a Gaussian's standard deviation of 0.37 meV, which is four spacings of the lower half of the modes. The modes have Bose–Einstein statistics, and the structure is frozen at every temperature. Anharmonicity, the long free paths of sound waves, any electrons' heat and a film's interfaces are left out.", "known_error": "It usually reads low, and it failed its check on changes. For about 35 chalcogenide glasses and films at room temperature, it gave a median of about 0.75 of the measured value, and 0.6 to 1.15 for eight in ten. Most bulk selenides read about 0.7, as did Ge₂Sb₂Te₅, the best-measured film, while one laboratory's films and two Te-rich glasses mostly read high. It followed the changes among bulk Ge–Ga–Se glasses, but among like tellurides it did worse than assuming none. Other temperatures are unchecked, and many such glasses soften or crystallise below 600 K.", "at_300_k_w_per_m_k": 0.127, "along_x_y_and_z_at_300_k_w_per_m_k": [0.135, 0.129, 0.118], "by_temperature_w_per_m_k": {"100 K": 0.119, "150 K": 0.124, "200 K": 0.126, "250 K": 0.127, "300 K": 0.127, "400 K": 0.128, "500 K": 0.128, "600 K": 0.128}}, "run_times": ["r²SCAN+rVV10 relaxation, perturbation theory and Allen–Feldman sums in our DFT code (98 atoms): 903 s on 16 vCPUs (AMD EPYC)."]}